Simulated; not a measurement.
{"formula": "BaSnGe3O9", "space_group": "P-6c2", "property": "Seebeck coefficient against doping and temperature", "of": {"carriers": "electrons"}, "method": {"name": "Boltzmann equation at a constant relaxation time, on HSE06's bands with spin–orbit coupling, as our own script fitted them to its levels and r²SCAN's", "program": "The DFT code and BoltzTraP2 26.3.1", "known_error": "In our only tests with gaps over 1 eV in r²SCAN, on three oxides and TiCoSb, whose gaps reach 2.2 eV, it fell short of all 14 measured coefficients, typically by a third. Our checks add no k-points between the lines that a note describes, so a value can occasionally be off by several times what they show, above all where many bands cross near an edge, as in a supercell."}, "notes": ["Each mass is that of one parabolic band with as many electrons and the same conductivity or Seebeck coefficient.", "The values without an axis are for grains of all orientations side by side.", "While one sign of carrier conducts, the coefficient depends on how the relaxation time changes with energy, and not on its length. The second set of values has scattering in proportion to the density of states, which in doped crystals missed measurements by more, nearly always falling short, and sometimes had the wrong sign.", "The highest power factor is sought among the dopings of 10¹⁷ to 10²¹ per cm³ that give the coefficient the carriers' own sign, and leave the Fermi level within 0.5 eV of the gap.", "Doping only moves the Fermi level in the static crystal's bands, which is crude at 10²¹ per cm³. Phonon drag and polarons are left out, and whether the crystal can be so doped or so heated isn't calculated.", "The remaining notes are on the crystal's structure and ground state.", "The gap in r²SCAN is typically 20 to 30% too narrow, by our tests."], "caution": "Some of these results are doubtful; see the notes after them.", "structure": {"cell": {"a": 6.927, "c": 10.302}, "sites": [["Ba", "2a", 0, 0, 0], ["Sn", "2c", "1/3", "2/3", 0], ["Ge", "6k", 0.4453, 0.0389, 0.25], ["O", "6k", 0.3979, 0.268, 0.25], ["O", "12l", 0.0989, 0.4092, 0.1091]], "relaxed_in": "r²SCAN", "starting_structure": "a measured one from the Crystallography Open Database"}, "values": {"net_doping_per_cm3": [1e+18, 1e+19, 1e+20, 1e+21], "seebeck_coefficient_microvolt_per_K": {"300 K": [-372, -185, -54, null], "600 K": [-462, -268, -102, null], "900 K": [-516, -320, -141, null]}, "seebeck_coefficient_with_scattering_by_density_of_states_microvolt_per_K": {"300 K": [-327, -145, -33, null], "600 K": [-415, -223, -68, null], "900 K": [-466, -271, -99, null]}, "seebeck_coefficient_by_axis_microvolt_per_K": {"a": {"300 K": [-372, -185, -54, null], "600 K": [-462, -268, -102, null], "900 K": [-516, -319, -141, null]}, "c": {"300 K": [-372, -184, -54, null], "600 K": [-462, -268, -102, null], "900 K": [-516, -320, -142, null]}}, "conductivity_over_relaxation_time_1e18_per_ohm_m_s": {"300 K": [0.071, 0.71, 6.7, null], "600 K": [0.069, 0.69, 6.6, null], "900 K": [0.067, 0.67, 6.5, null]}, "conductivity_over_relaxation_time_by_axis_1e18_per_ohm_m_s": {"a": {"300 K": [0.068, 0.68, 6.4, null], "600 K": [0.066, 0.66, 6.3, null], "900 K": [0.065, 0.64, 6.2, null]}, "c": {"300 K": [0.078, 0.77, 7.3, null], "600 K": [0.075, 0.75, 7.2, null], "900 K": [0.073, 0.73, 7.0, null]}}, "fermi_level_above_the_conduction_band_bottom_eV": {"300 K": [-0.04, 0.03, 0.19, null], "600 K": [-0.15, -0.02, 0.18, null], "900 K": [-0.27, -0.08, 0.16, null]}, "conductivity_mass_in_electron_masses": {"300 K": [0.39, 0.4, 0.42, null], "600 K": [0.41, 0.41, 0.43, null], "900 K": [0.42, 0.42, 0.44, null]}, "seebeck_mass_in_electron_masses": {"300 K": [0.39, 0.39, 0.39, null], "600 K": [0.39, 0.39, 0.4, null], "900 K": [0.4, 0.4, 0.4, null]}, "highest_power_factor_over_relaxation_time_1e10_W_per_m_K2_s": {"300 K": 2.6, "600 K": 7.2, "900 K": 13}, "doping_at_that_power_factor_per_cm3": {"300 K": 2e+19, "600 K": 6e+19, "900 K": 1e+20}, "seebeck_coefficient_at_that_power_factor_microvolt_per_K": {"300 K": -134, "600 K": -135, "900 K": -136}, "gap_of_these_bands_eV": 4.88}, "ground_state": {"method": "r²SCAN", "program": "dft", "energy_above_hull_meV_per_atom": 7, "magnetic_order": "none"}, "notes_on_the_results": {"notes": ["The bands are r²SCAN's, corrected by a fit to HSE06's own levels at 36 k-points. Near the edges the fit misses a point that is left out of it by about 2 meV, on average.", "The bands have a gap of 4.88 eV, against a gap of 3.71 eV in r²SCAN with spin–orbit coupling.", "Within 0.3 eV of their bottom, the conduction bands have minima at Γ (one valley).", "The sums count the calculated bands' states within 1.2 eV of the band edges, with BoltzTraP2's limit on the Fermi function's argument (fd._FD_XMAX) set to 60. For the second set, our script finds the mean squared velocity at each energy in bins of 0.005 meV, on up to eight randomly shifted k-meshes.", "BoltzTraP2 interpolated the bands from 171 k-points that symmetry leaves distinct, and misses further points near the edges by about 1 meV. The crystal's lattice planes lie up to 10.3 Å apart, so each k-point near a band edge was put on a line of 16 across the zone, at right angles to those planes. As a check, the sums were repeated with lines of half as many, and with a Fourier series that is smoother from one line to the next, each time with other random shifts. That changes the given tables of Seebeck coefficients and conductivities by 2% or less, with a coefficient's size taken as at least 86 μV/K and at most 500.", "A null Seebeck coefficient at one doping is where the Fermi level would lie over 0.5 eV beyond the gap, which wasn't calculated."]}, "run_times": {"this_property": ["r²SCAN+SOC single point with band energies, 8 runs (28 atoms, 48 k-points): from 27 s (bands at 6 k-points) to 3.0 min (bands at 61 k-points) on 16 vCPUs, summing to 10 min.", "Gaussian-process model of a hybrid's correction to the bands, 3 runs: 1 to 2 s each on 4 vCPUs (Intel Xeon), summing to 4 s.", "HSE06+SOC single point with band energies, 5 runs (28 atoms, 18 k-points, bands at 6 k-points, light settings): 9.3 to 12 min each on 16 vCPUs (AMD EPYC), summing to 56 min.", "BoltzTraP2, band interpolation and Boltzmann transport, 3 runs (28 atoms, 42 bands): from 33 s to 38 s (both of those: 171 irreducible k-points) on 4 vCPUs (AMD EPYC), summing to 1.8 min.", "BoltzTraP2, band interpolation and search for valleys (28 atoms, 42 bands, 55 irreducible k-points): 3 s on 4 vCPUs (AMD EPYC).", "Together these used 18 vCPU-hours."]}}